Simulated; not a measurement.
{"formula": "K2Ce2PuS6", "space_group": "C2/m", "property": "electric field gradients and quadrupole couplings", "method": {"name": "r²SCAN+rVV10", "program": "dft", "known_error": "In our tests on 74 crystals, none a known magnet or with a U, 83 quadrupole couplings lay typically 10% from the measured ones, but small ones can be far off, and in four salts with nearly degenerate d orbitals Fe's Mössbauer splittings were mostly 1.6 to 3 times too large."}, "notes": ["The gradients are for atoms at rest. Vzz is the tensor's principal value of largest size. A coupling is the size of eQVzz/h, for the isotope's tabulated quadrupole moment Q (Stone, IAEA, INDC(NDS)-0833, 2021). A site's number counts its element's sites in the structure's order.", "Spin–orbit coupling is left out, which can move the gradients at and beside Ce and Pu. In our tests it moved some heavy elements' by next to nothing, and Bi's in Bi₂Se₃ by over half.", "The gradients are those of the magnetic state, whose order, uneven filling of the orbitals or slight distortion can give a site a gradient or an asymmetry that the structure's symmetry forbids. Where it makes a site's atoms differ, the largest is given. An NQR line leaves out the hyperfine field of that order, which would split it.", "The remaining notes are on the crystal's structure and ground state.", "One compound that might be among its lowest competing phases, CePu₂S₅ (structure by analogy, space group Pna2_1, with 32 atoms in its primitive cell), went uncalculated, so the energy above the hull may be too low.", "r²SCAN leaves the 4f electron of trivalent Ce at the Fermi level, which can make an insulator a metal. A partly filled 4f shell has several states in r²SCAN, and a calculation can end in one that is up to 0.1 eV per atom above the lowest.", "A partly filled 5f shell has several states in r²SCAN, and a calculation can end in one that is up to 0.1 eV per atom above the lowest, with another gap and another ranking of the magnetic orders.", "r²SCAN+rVV10 can give a metal moments that are too large, or that the real one lacks, and can choose the wrong order."], "caution": "Some of these results are doubtful; see the notes after them.", "structure": {"cell": {"a": 7.136, "b": 12.398, "c": 7.68, "beta": 108.06}, "sites": [["K", "4g", 0, 0.1668, 0], ["Ce", "4h", 0, 0.3344, 0.5], ["Pu", "2c", 0, 0, 0.5], ["S", "4i", 0.2621, 0, 0.2997], ["S", "8j", 0.2304, 0.1682, 0.6996]], "relaxed_in": "r²SCAN+rVV10", "starting_structure": "a calculated one from the Alexandria database"}, "values": {"sites": {"K": {"Vzz_1e21_V_per_m2": -1.34, "asymmetry": 0.04, "Vzz_axis": "at 45° to its shortest bond (to S)", "isotope": "39K", "quadrupole_coupling_size_MHz": 1.95, "highest_NQR_line_MHz": 0.974}, "Ce": {"Vzz_1e21_V_per_m2": null}, "Pu": {"Vzz_1e21_V_per_m2": null}, "S1": {"Vzz_1e21_V_per_m2": 0.52, "asymmetry": 0.23, "isotope": "33S", "quadrupole_coupling_size_MHz": 0.865, "highest_NQR_line_MHz": 0.436}, "S2": {"Vzz_1e21_V_per_m2": -0.71, "asymmetry": 0.92, "isotope": "33S", "quadrupole_coupling_size_MHz": 1.2, "highest_NQR_line_MHz": 0.678}}}, "ground_state": {"method": "r²SCAN+rVV10", "program": "dft", "energy_above_hull_meV_per_atom": 32, "magnetic_order": "ferromagnetic", "kind_of_order_is_decided_in_this_method": false}, "notes_on_the_results": {"notes": ["In 10²¹ V/m², Vzz comes out as +7.15 (asymmetry 0.13) at Ce and +22.6 (asymmetry 0.19) at Pu. That isn't given as a value, since the f shell may be partly filled, and this calculation can't be relied on for which of its orbitals are filled.", "At S1 and S2, a coarser mesh of k-points may change the gradient by up to a quarter, or by 0.04 × 10²¹ V/m² where it is small.", "Where the asymmetry is near 1, Vzz's sign and axis say little.", "The remaining notes are on the crystal's structure and ground state.", "The ground state's moments on plutonium are the spins alone, without the orbital moments that spin–orbit coupling brings. The real moments on plutonium, and their order, may be quite different, or they may vanish.", "The magnetic order is undecided, since the lowest states are too close to rank with confidence.", "The ground state's Fermi level lies less than 0.1 eV below a gap of about 0.6 eV, with 1 hole between them for every 11 atoms. r²SCAN puts the filled 5f levels of plutonium too high and the empty ones too low, which can close a gap, and then makes its magnetic order unreliable.", "Spin–orbit coupling takes the ground state's density of states at the Fermi level from 1.12 to 1.40 per eV per atom. So large a change may come from a sharp peak, and is then unreliable."]}, "run_times": {"this_property": ["r²SCAN+rVV10 single point with electric field gradients, 2 runs (11 atoms, spin-polarised): 2.8 min (294 k-points) and 7.8 min (648 k-points) on 16 vCPUs (Intel Xeon)."]}}